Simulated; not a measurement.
{"formula": "Ca2SnO4", "space_group": "Pbam", "property": "band gap under pressure", "method": {"name": "r²SCAN, from cells of slightly less and more volume with the shape and atoms relaxed, at 0 K", "program": "dft", "known_error": "In our tests of r²SCAN on nine mostly stiff crystals without moments, the gap's dE/d ln V was on average 1.0 eV from the measured one and its dE/dP 7 meV per GPa, though a soft crystal's error per GPa can be many times that."}, "notes": ["The slopes leave out spin–orbit coupling, which can change them.", "The remaining notes are on the crystal's structure and ground state.", "The gap in r²SCAN is typically 20 to 30% too narrow, by our tests."], "values": {"gap_slope_with_pressure_meV_per_GPa": 39.4, "gap_slope_with_log_volume_eV": -5.19, "least_direct_gap_slope_with_log_volume_eV": -5.16, "hydrostatic_bulk_modulus_GPa": 132}, "measured": ["The measured bulk modulus is 125 ± 5 GPa, at room temperature, by x-ray diffraction under pressure, on a powder (Anzellini et al., The Journal of Physical Chemistry C, 2024).", "Crystals usually soften as they warm, so a modulus that is measured at room temperature tends to lie below the true one at 0 K.", "Measured: bulk modulus 125 GPa (orthorhombic Pb2PtO4-type, 300 K, high-pressure synchrotron powder XRD)."], "structure": {"cell": {"a": 5.745, "b": 9.714, "c": 3.266}, "sites": [["Ca", "4g", 0.0703, 0.3183, 0], ["Sn", "2b", 0, 0, 0.5], ["O", "4g", 0.2274, 0.0484, 0], ["O", "4h", 0.1356, 0.8072, 0.5]], "relaxed_in": "r²SCAN", "starting_structure": "a measured one from the Crystallography Open Database"}, "ground_state": {"method": "r²SCAN", "program": "dft", "energy_above_hull_meV_per_atom": 0, "band_gap_eV": 3.52, "band_gap_with_spin_orbit_eV": 3.53, "magnetic_order": "none"}, "notes_on_the_results": {"notes": ["With 2% less and more volume (steps of 0.02 in ln V), and the shape and atoms relaxed, the pressure changes by +2.75 and −2.52 GPa, which is a bulk modulus of 132 GPa. Each 1% of volume changes a by 0.29%, b by 0.43% and c by 0.28%.", "The r²SCAN gap changes by +104 meV when squeezed and by −104 meV when stretched, so dE/d ln V is −5.19 eV and dE/dP is 39.4 meV per GPa.", "The least direct gap changes by +103 meV when squeezed and by −104 meV when stretched, so its dE/d ln V is −5.16 eV and its dE/dP is 39.2 meV per GPa."]}, "run_times": {"this_property": ["r²SCAN relaxation in a fixed cell, 6 runs (14 atoms, 210 k-points): from 5 s (1 step) to 23 s (5 steps) on 16 vCPUs (AMD EPYC), summing to 66 s.", "r²SCAN single point with band energies, 3 runs (14 atoms, 60 k-points, bands at 86 k-points): 7 to 11 s each on 16 vCPUs, summing to 27 s.", "Together these used 25 vCPU-minutes."]}}